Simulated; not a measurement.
{"formula": "C18H17F3N2", "space_group": "P-1", "property": "refractive index and optical absorption", "method": {"name": "r²SCAN+rVV10 by independent particles, moved to HSE06's gap, without excitons, local fields, phonons or spin–orbit coupling", "program": "dft", "known_error": "In our tests on three crystals of molecules or rare-gas atoms the refractive index was 6 to 9% too high, partly because their relaxed cells are denser than the measured ones."}, "notes": ["Local fields, which are strong in a molecule or a molecular ion, would lower the index most along its bonds, and can halve the birefringence.", "The onsets rest on HSE06's gap, which is too narrow in such crystals, and leave out excitons, which lower a real edge and so take back much of that error, or reverse it. In our two tests, that gap lay 0.3 and 0.4 eV above the measured edge of absorption.", "Coordinates of k are in the reciprocal axes of the conventional cell.", "The remaining notes are on the crystal's structure and ground state.", "In a crystal of molecules, the gap in r²SCAN+rVV10 was typically 35 to 45% narrower than by G₀W₀ in our tests."], "values": {"refractive_index_at_long_wavelengths": 1.77, "electronic_permittivity": 3.12, "refractive_index_at_589_nm": 1.84, "refractive_index_at_589_nm_by_polarisation": {"at 25° from b": 1.67, "at 40° from a": 1.77, "at 38° from c": 2.06}, "birefringence_at_long_wavelengths": 0.28, "birefringence_at_589_nm": 0.388, "abbe_number": 13, "onset_of_direct_absorption_at_1_per_μm_eV": 3.74, "onset_above_band_gap_eV": 0.03, "onset_of_direct_absorption_at_10_per_μm_eV": 3.74, "direct_absorption_at_589_nm_per_μm": 0, "efficiency_of_an_ideal_solar_cell_0.5_μm_thick_by_direct_absorption_percent": 0.4}, "structure": {"cell": {"a": 8.657, "b": 9.314, "c": 11.24, "alpha": 84.14, "beta": 68.68, "gamma": 64.87}, "sites": [["C", "2i", 0.0245, 0.2796, 0.4175], ["C", "2i", 0.0592, 0.4587, 0.2492], ["C", "2i", 0.0313, 0.6314, 0.6782], ["C", "2i", 0.0393, 0.1625, 0.9238], ["C", "2i", 0.0445, 0.0721, 0.7178], ["C", "2i", 0.1139, 0.142, 0.0183], ["C", "2i", 0.1291, 0.0554, 0.8174], ["C", "2i", 0.1691, 0.282, 0.4429], ["C", "2i", 0.2036, 0.4616, 0.2747], ["C", "2i", 0.2574, 0.3746, 0.3717], ["C", "2i", 0.2327, 0.1863, 0.5461], ["C", "2i", 0.2788, 0.014, 0.0074], ["C", "2i", 0.296, 0.9285, 0.8061], ["C", "2i", 0.3584, 0.9061, 0.4037], ["C", "2i", 0.3706, 0.9071, 0.9005], ["C", "2i", 0.3679, 0.4287, 0.8575], ["C", "2i", 0.4331, 0.7567, 0.3351], ["C", "2i", 0.441, 0.2775, 0.7839], ["H", "2i", -0.0185, 0.475, 0.8273], ["H", "2i", -0.0007, 0.9779, 0.7225], ["H", "2i", 0.0441, 0.7934, 0.5289], ["H", "2i", 0.0753, 0.814, 0.2651], ["H", "2i", 0.043, 0.2265, 0.1004], ["H", "2i", 0.0913, 0.7392, 0.0659], ["H", "2i", 0.1447, 0.6342, 0.6964], ["H", "2i", 0.1846, 0.2637, 0.6307], ["H", "2i", 0.2767, 0.5295, 0.2172], ["H", "2i", 0.3363, -0.0024, 0.0816], ["H", "2i", 0.3697, 0.3774, 0.3917], ["H", "2i", 0.3663, 0.8444, 0.7235], ["H", "2i", 0.3824, 0.134, 0.5123], ["H", "2i", 0.3842, 0.669, 0.3843], ["H", "2i", 0.4032, 0.9971, 0.3563], ["H", "2i", 0.39, 0.1923, 0.8351], ["H", "2i", 0.4994, 0.8069, 0.891], ["N", "2i", 0.1703, 0.0613, 0.5878], ["N", "2i", 0.2398, 0.9269, 0.5198], ["F", "2i", 0.1847, 0.4861, 0.9199], ["F", "2i", 0.3998, 0.5453, 0.785], ["F", "2i", 0.4389, 0.4143, 0.9502]], "relaxed_in": "r²SCAN+rVV10", "starting_structure": "a measured one from the Crystallography Open Database"}, "ground_state": {"method": "r²SCAN+rVV10", "program": "dft", "energy_above_hull_meV_per_atom": 277, "magnetic_order": "none"}, "notes_on_the_results": {"notes": ["Every transition is moved up by 0.78 eV, which makes the least direct gap 3.74 eV, as in HSE06. The band gap in HSE06 is 3.71 eV, and without phonons nothing is absorbed between the two.", "The transition across r²SCAN+rVV10's least direct gap, at the zone-boundary point k = (0.5, 0, 0), is allowed: its Kane energy 2|p|²/m is 1.75 eV, as a mean over polarisations. That is summed over the 2 transitions within about 0.03 eV of the lowest.", "Some polarisation reaches 1 per μm at 3.74 eV, and at 4.70 eV all of them do, a spread of 0.96 eV. The first polarisation lies at 43° from c and the last at 39° from b, 79° apart. In between, the strongest absorption falls back to 0.00 per μm, at 4.33 eV.", "Up to 11 eV, the mean ε₂, smoothed by 0.1 eV, has peaks of 6.2 at 3.9 eV, 0.48 at 4.9 eV and 6.7 at 6.2 eV.", "The remaining notes are on the crystal's structure and ground state.", "Its volume ends 9% smaller than in the measured structure from which it began. The calculation leaves out thermal and zero-point expansion."]}, "run_times": {"this_property": ["HSE06 single point with band energies (80 atoms, 12 k-points, bands at 7 k-points): 79 s on 32 vCPUs (Intel Xeon).", "r²SCAN+rVV10 single point with independent-particle optics (80 atoms, 36 k-points, 308 bands, k·p interpolation between the k-points): 49 s on 16 vCPUs (AMD EPYC).", "r²SCAN+rVV10 single point with independent-particle optics (80 atoms, 36 k-points, 1 k-point for the optics, 111 empty bands): 50 s on 16 vCPUs (AMD EPYC).", "Together these used 69 vCPU-minutes."]}}